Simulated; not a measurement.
{"formula": "Ta2O5", "space_group": "Cmcm", "property": "relaxed structure and formation energy", "method": {"name": "r²SCAN", "program": "dft", "known_error": "On oxides and halides in our tests, it missed measured formation enthalpies by 0.07 eV per atom and volumes by 1% on average. Its competing phases and elements may have used any of our builds. Put on one zero, their energies agreed within 0.13 meV per atom in nine of ten, but about one magnetic run in fifty ended in another state."}, "notes": ["A learned potential took the relaxation's first steps, and DFT finished it. No distortion of lower symmetry was looked for, except any that an order of spins or orbitals brings, so the crystal may be unstable against one.", "The values with spin–orbit coupling rest on a further run, with no atom moved. All the others leave it out.", "The hull is built from a list of measured and predicted phases of these elements, in the same method. Most of those were relaxed by a learned potential and then loosely by DFT, which in a few left the potential's cell as it was.", "In our tests the cohesive energies of 22 transition metals missed by 0.4 eV per atom on average, and a compound carries its elements' errors in proportion.", "A label such as O1 counts that element's sites, in the structure's order.", "The formation energy is relative to bcc Ta and O₂ molecules.", "In a wide-gap oxide of Ti, V, Nb, Ta, Mo or W, the gap in r²SCAN is typically 0 to 15% below the measured edge of absorption, by our tests."], "caution": "Some of these results are doubtful; see the notes after them.", "values": {"formation_energy_eV_per_atom": -3.012, "energy_above_hull_meV_per_atom": 79, "cohesive_energy_eV_per_atom": 7.31, "band_gap_eV": 3.64, "gap_is_direct": false, "least_direct_gap_eV": 3.79, "density_g_per_cm3": 7.47, "volume_Å3_per_atom": 14.04, "magnetic_order": "none", "formation_energy_with_spin_orbit_eV_per_atom": -3.007, "band_gap_with_spin_orbit_eV": 3.63, "least_direct_gap_with_spin_orbit_eV": 3.78, "dimensions_of_bonding": 3, "is_polar": false, "nearest_neighbours_Å": {"Ta–O": 1.83}, "neighbours": {"Ta": "6 O at 1.83 to 2.24 Å [TaO₆ octahedron, uneven bonds, angles 74 to 105°]", "O1": "2 Ta at 1.92 Å (144° apart)", "O2": "2 Ta at 1.83 and 2.08 Å (102° apart)", "O3": "3 Ta (2 at 1.98 and 1 at 2.24 Å, the nearest two 147° apart)"}, "shortest_distances_of_other_pairs_Å": {"Ta–Ta": 3.04}, "lowest_mixture_of_other_formulas": [{"formula": "Ta12O29", "space_group": "C2/m", "share_of_atoms": 0.651, "formation_energy_eV_per_atom": -3.042, "structure_is_by_analogy": true}, {"formula": "Ta3O8", "space_group": "Pmma", "share_of_atoms": 0.349, "formation_energy_eV_per_atom": -2.861, "structure_is_from": "the Materials Project"}], "energy_above_that_mixture_meV_per_atom": -33}, "measured": ["Measured on Ta2O5 (phase not stated): band gap 4.0 eV (approximate).", "Measured on Ta2O5 (Amm2): band gap 4.0 eV (powder, diffuse reflectance).", "Measured on Ta2O5 (phase not stated): band gap 4.2 eV (300 K).", "Measured on Ta2O5 (phase not stated): band gap 4.0 eV.", "Measured on Ta2O5 (phase not stated): cohesive energy 7.16 eV per atom (atomization enthalpy at 298 K, from measured heats, thermochemical cycle).", "Measured on Ta2O5 (rhombic): cohesive energy 7.1745 eV per atom (0 K).", "Measured on Ta2O5 (phase not stated): density 8.2 g/cm³ (printed as specific gravity).", "Measured on Ta2O5 (rhombic): density 8.2 g/cm³.", "Measured on Ta2O5 (phase not stated): formation enthalpy -3.1 eV/atom (298 K).", "Measured on Ta2O5 (phase not stated): formation enthalpy -2090.9 kJ/mol (298 K).", "Measured on Ta2O5 (phase not stated): formation enthalpy -2099.6 kJ/mol.", "Measured on Ta2O5 (Pmmm): volume 12.73 Å³/atom (diffraction)."], "structure": {"cell": {"a": 3.805, "b": 10.021, "c": 10.308}, "sites": [["Ta", "8f", 0, 0.1319, 0.0731], ["O", "4c", 0, 0.1904, 0.25], ["O", "8f", 0, 0.0465, 0.6108], ["O", "8f", 0, 0.3206, 0.5438]], "relaxed_in": "r²SCAN", "before_relaxation": {"source": "a calculated one from the Alexandria database", "space_group": "Cmcm", "cell": {"a": 3.833, "b": 10.198, "c": 10.379}, "sites": [["Ta", "8f", 0, 0.1314, 0.072], ["O", "4c", 0, 0.1871, 0.25], ["O", "8f", 0, 0.046, 0.6111], ["O", "8f", 0, 0.3202, 0.5436]]}}, "notes_on_the_results": {"notes": ["Through its 6 O, Ta shares edges with 3 Ta, and corners with 3 Ta (Ta–O–Ta 144 to 147°).", "The crystal lies 79 meV per atom above another structure of this formula, one built by analogy with a form of Nb₂O₅, in space group C2/c. That structure has a formation energy of −3.090 eV per atom and 12.0 Å³ per atom, and is listed with 14 atoms in its primitive cell. On its own mesh of k-points, that structure's gap is 3.7 eV in r²SCAN.", "Another structure of this formula, one from the Materials Project in space group C2/m, lies 65 meV per atom below the crystal.", "No moments survive from a start with parallel spins.", "The band gap is indirect, from Γ to the zone-boundary point k = (0, 1, 0). The least direct gap lies at Γ. Here k is in the reciprocal axes of the conventional cell."]}, "run_times": {"relaxation_and_ground_state": ["The learned potential PET-MAD, first guess at the structure, which DFT may not use (14 atoms): 19 s on 4 vCPUs (AMD EPYC).", "r²SCAN single point, 3 runs (14 atoms): from 6 s (30 k-points) to 15 s (192 k-points) on 4 vCPUs (AMD EPYC), summing to 35 s.", "r²SCAN relaxation (14 atoms, 48 k-points, 6 steps): 15 s on 4 vCPUs (AMD EPYC).", "r²SCAN single point with band energies (14 atoms, 48 k-points, bands at 82 k-points): 8 s on 16 vCPUs (AMD EPYC).", "r²SCAN single point with band energies (14 atoms, 48 k-points, bands at 15 k-points): 8 s on 4 vCPUs (AMD EPYC).", "r²SCAN+SOC single point with band energies (14 atoms, 30 k-points, bands at 12 k-points): 7 s on 16 vCPUs (AMD EPYC).", "Together these used 9.1 vCPU-minutes."]}}